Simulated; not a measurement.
{"reaction": "[VO₂(H₂O)₄]⁺ + e⁻ ⇌ [VO(OH)₂(H₂O)₂] + H₂O", "what": "Reduction of V(V) with only water's ligands, at a net charge of +1, to V(IV), with no proton", "about": "An equilibrium in water at 25 °C and infinite dilution, of the sort that decides what wet etches, cleans and polishes dissolve and keep in solution. A complex here has one central atom, and is given in its lowest form found, with whatever number of bound waters that has. Ions and ligands are crossed to fill series, so many of these species would really precipitate, polymerise or react further, or form too slowly to be seen, and none of that is considered.", "series": ["Reduction of M(V) with only water's ligands, at a net charge of +1, to M(IV), with no proton", "Reduction of V(V) with only water's ligands, at a net charge of q, to V(IV), with no proton"], "method": {"solvent": "There are two models of the water, both inside a continuum. The fuller one gives each solute 12 explicit outer waters, beyond any that are bound to its centre. The other has no outer waters. The continuum has no hydrogen bonds, and hydrates small or highly charged ions too weakly, so without outer waters a reaction that neutralises charge is often too favourable by many powers of ten.", "structures": "The learned potential OrbMol-v2, with a cheap continuum and corrections from DFT, searched the number of bound waters, the donors, the protons' places, the shape and the conformation. The lowest forms were then relaxed in B3LYP-D4 by PySCF, in C-PCM water with SMD's radii, with def2-SVP on H to F, def2-TZVP on heavier atoms (less the main groups' f functions), and diffuse functions on N, chalcogens and halogens. They were ranked by their free energy in ωB97M-V, the main method, less 8 kJ/mol for each bound water, which is our estimate of its gain from outer waters. The lowest was given outer waters, as were any close second and any likely form with one or two more bound waters, which may last only among outer ones. The lowest of those was then taken, by that method and the potential's vibrations, or by DFT's own where those were in doubt. It's used in every method. The model with no outer waters uses the form from which that cluster was begun, which needn't be its own lowest. Except under its clusters, a species is described below as it is with no outer waters.", "outer_waters": "The learned potential searched about 250 arrangements of the outer waters on that form, and B3LYP-D4 relaxed the whole of the likeliest cluster in which the solute keeps its protons and ligands. Its vibrations are from one-sided differences of DFT's forces, less the potential's estimate of their anharmonic error. A solute X has the chemical potential of X(H₂O)₁₂, less that of (H₂O)₁₂ at a twelfth of the liquid's concentration. One minimum so stands for the liquid's many arrangements. Bound waters may come off as it relaxes, which leaves more than 12 outer ones, and those further ones are subtracted at water's own chemical potential. The solute's conformation isn't searched again among the waters, so it may keep an inner hydrogen bond that they would really open. A free ligand, or an ion with only water's ligands, usually has the mean of two or three independent searches. Any CCSD(T) value with outer waters is ωB97M-V's, plus what CCSD(T) changes in the reaction without them, in which each proton is for this counted as H₃O⁺ less H₂O. There is none if a species has another form among the waters.", "free_energies": "All methods share the terms for nuclear motion: a rigid rotor with B3LYP-D4's unscaled harmonic vibrations, from differences of its forces, with Grimme's free-rotor entropy for modes under about 100 cm⁻¹. Small imaginary wavenumbers, which waters' nearly free turns often give, count as real. The terms include the spin's multiplicity and the symmetry number, which for a complex and its clusters is that of its donors on the nearest ideal polyhedron, halved if it's chiral and its ligand isn't. A linear complex has the whole molecule's, if that is larger. Other forms, conformers and orbital degeneracy aren't counted. Solutes are at 1 mol/L, and water is the pure liquid.", "stand_ins": "So it searched again, with a closed-shell element standing in for the centre, for the outer waters of [VO₂(H₂O)₄]⁺. DFT relaxed both results with the real element, and the second was taken if it was clearly lower or a new form.", "energies": "Final energies are single points by PySCF, in the def2-TZVPD basis with density fitting, in SMD's continuum of water at 25 °C, with SMD18's radii for Br and I and at least 2 Å for each metal. Elements past Kr have def2's scalar-relativistic core potentials, and there is no other relativity, no spin–orbit coupling and no counterpoise correction. The second continuum is C-PCM, with 1.2 times the van der Waals radii (1.32 Å for H, and at least 2.4 Å for metals) and no surface tensions. The values in a vacuum are on the same structures. There most ions with two or more negative charges don't bind their last electrons, which only the basis holds in. Open shells are unrestricted. Several fillings of the centre's open shell were tried where its levels lie close.", "water": "With outer waters, a water molecule's chemical potential is the step from (H₂O)₁₂ to (H₂O)₁₃, by the means of about 16 searches of each. Without them, it's that of one molecule in the continuum, at 55.34 mol/L.", "protons": "With outer waters, the proton's chemical potential is calculated, as the step from (H₂O)₁₂ to H⁺(H₂O)₁₂. Without them it isn't calculated: its hydration free energy is −1112.5 kJ/mol, which Tissandier and colleagues derived from measurements (as given by Kelly, Cramer and Truhlar, J. Phys. Chem. B 111, 408).", "electrons": "The electron is at the standard hydrogen electrode, with H₂ gas at 1 bar calculated in the same method.", "properties": "Charges, spins and Wiberg's bond orders are of ωB97M-V's orbitals in SMD, in intrinsic atomic orbitals that are built on the free atoms' Hartree–Fock orbitals. The frontier levels are that calculation's too, where the lowest empty one is often a diffuse state, and the dipole is about the centre of mass.", "tests": "Of 464 species that were searched again with twice the starts, 13 came out over 14 kJ/mol lower with outer waters, which is 2.5 powers of ten in a constant, and 13 as much higher. The largest fall was 25 kJ/mol. Of 925 searches of outer waters on ions that had several, 1 ended over 25 kJ/mol above their middle one, or the lower of two. Such a stray is left out, but wouldn't be noticed in a complex with a ligand, which nearly always has only one. In 189 reactions with no outer waters, ωB97M-V/def2-QZVPPD was 2.9 kJ/mol from the main method on average (4.2% of their free energies' mean size). In 189 reactions with no outer waters, ωB97M-V by Psi4 was 0.9 kJ/mol from the main method on average (1.3% of their free energies' mean size).", "runs": "The runs below include those on rival forms, whose warnings needn't apply to the forms that are used."}, "results": [{"model": "with 12 outer waters", "equation": "[VO₂(H₂O)₄]⁺ + e⁻ ⇌ [VO(OH)₂(H₂O)₂] + H₂O", "known_error": "Against 76 potentials that were measured, or follow from measured constants, ωB97M-V's values with 12 outer waters were 0.20 V off on average (34% of their mean size), with a mean error of +0.12. The other methods' average misses were: PBE0-D3(BJ) 0.19, r²SCAN-D4 0.31, CCSD(T) 0.08 (on 12). Between like-charged cases that differ only in the ion or the ligand, the 104 changes were off by 35% of their measured mean size, and 96% of the 83 of 0.2 V or more had the right sign. Within one oxidation state, the 46 changes were off by 14% of their measured mean size, and 100% of the 35 of 0.2 V or more had the right sign. The check of ωB97M-V, whose marks were 0.3 V, 50% and 85%, was passed. For the 4 with this case's charges, the mean error was +0.19. For the 47 with only water's ligands, the mean error was +0.14, with a standard deviation of 0.27. Too few have this ion to give an error for those.", "scatter": "Independent searches of one solute's outer waters scatter by about 6 kJ/mol, which here is a standard deviation of about 0.05 in the value.", "standard potential against the hydrogen electrode, in V": {"ωB97M-V": 0.86, "PBE0-D3(BJ)": 0.91, "r²SCAN-D4": 0.28}, "agreement": "The 3 methods agree in sign, and span 0.63, or 73% of ωB97M-V's value. They share the structures and the model of the water, whose errors aren't in that spread."}, {"model": "with no outer waters", "equation": "[VO₂(H₂O)₄]⁺ + e⁻ ⇌ [VO(OH)₂(H₂O)₂] + H₂O", "known_error": "Against 76 potentials that were measured, or follow from measured constants, ωB97M-V's values with no outer waters were 0.47 V off on average (83% of their mean size), with a mean error of +0.43. The other methods' average misses were: PBE0-D3(BJ) 0.36, r²SCAN-D4 0.27, LC-ωPBE-D3(BJ) 0.44, CCSD(T) 0.29 (on 12). Between like-charged cases that differ only in the ion or the ligand, the 104 changes were off by 29% of their measured mean size, and 99% of the 83 of 0.2 V or more had the right sign. Within one oxidation state, the 46 changes were off by 18% of their measured mean size, and 100% of the 35 of 0.2 V or more had the right sign. The check of ωB97M-V, whose marks were 0.3 V, 50% and 85%, was missed. For the 4 with this case's charges, the mean error was +0.48. For the 47 with only water's ligands, the mean error was +0.43, with a standard deviation of 0.37. Too few have this ion to give an error for those.", "standard potential against the hydrogen electrode, in V": {"ωB97M-V": 1.16, "PBE0-D3(BJ)": 0.94, "r²SCAN-D4": 0.43, "LC-ωPBE-D3(BJ)": 1.01}, "agreement": "The 4 methods agree in sign, and span 0.73, or 63% of ωB97M-V's value. They share the structures and the model of the water, whose errors aren't in that spread.", "in_another_continuum": {"ωB97M-V in C-PCM": 1.2}}], "free_energy's_parts_kJ_per_mol, with H₂ as the reductant": {"ωB97M-V energy in a vacuum": 841.9, "ωB97M-V SMD solvation": 216.5, "the protons' cited hydration": -1112.5, "B3LYP-D4 nuclear motion, with spin and symmetry": -57.7, "total with no outer waters": -111.9, "ωB97M-V change to the model with outer waters": 29.1, "total with 12 outer waters": -82.8}, "second_search": {"about": "The species were searched again, with twice the starts and other random numbers, and their outer waters once more. The record's other values are the first search's.", "equation": "[VO₂(H₂O)₄]⁺ + e⁻ ⇌ [VO(OH)₂(H₂O)₂] + H₂O", "ωB97M-V's standard potential against the hydrogen electrode, in V": {"with 12 outer waters": 0.75, "with no outer waters": 1.17}, "ωB97M-V_free_energy_above_the_first_search's_form_with_no_outer_waters_kJ_per_mol": {"[VO₂(H₂O)₄]⁺": 1.3, "[VO(OH)₂(H₂O)₂]": 0.3}}, "species": [{"species": "[VO₂(H₂O)₄]⁺", "spin": "singlet", "coordination_number": 6, "shape": "distorted octahedral", "opposite_each_other": ["H₂O and H₂O", "H₂O and O", "H₂O and O"], "bonds_to_the_centre": [{"donor": "O", "B3LYP-D4_lengths_Å": [1.603, 1.603], "ωB97M-V_bond_orders": [1.93, 1.93]}, {"donor": "H₂O", "B3LYP-D4_lengths_Å": [2.057, 2.058, 2.253, 2.256], "ωB97M-V_bond_orders": [0.34, 0.34, 0.18, 0.18]}], "ωB97M-V_charges_e": {"V": 1.41, "H₂O, on average": 0.17, "O, on average": -0.55}, "most_positive_proton": {"on": "O", "ωB97M-V_charge_e": 0.45, "B3LYP-D4_bond_length_Å": 0.973}, "ωB97M-V_levels_eV": {"highest filled": -10.838, "lowest empty": -0.343}, "ωB97M-V_dipole_D": 14.75, "ωB97M-V_SMD_solvation_energy_kJ_per_mol": -408.0, "B3LYP-D4_zero_point_energy_kJ_per_mol": 280.5, "symmetry_number": 2, "searched": {"relaxations by the learned potential": 264, "constitutions ranked by DFT": 20, "forms that DFT began to relax": 6}, "other_forms": [{"form": "[VO₂(H₂O)₃]⁺", "spin": "singlet", "shape": "trigonal bipyramidal", "donors": {"H₂O": 3, "O": 2}, "free_energy_above_it_with_no_outer_waters_kJ_per_mol": {"ωB97M-V": 1.6, "PBE0-D3(BJ)": -1.0, "r²SCAN-D4": 6.1, "LC-ωPBE-D3(BJ)": -2.3}}, {"form": "[VO(OH)₂(H₂O)]⁺", "spin": "singlet", "shape": "tetrahedral", "donors": {"O": 1, "H₂O": 1, "OH": 2}, "free_energy_above_it_with_no_outer_waters_kJ_per_mol": {"ωB97M-V": 14.8, "PBE0-D3(BJ)": 5.2, "r²SCAN-D4": 15.1, "LC-ωPBE-D3(BJ)": 8.6}}], "B3LYP-D4_harmonic_wavenumbers_cm⁻¹": "52 128 139 143 160 166 176 187 205 236 258 266 270 307 365 383 400 416 446 503 521 564 669 694 708 962 1023 1576 1579 1589 1639 3713 3715 3753 3755 3788 3788 3828 3829", "B3LYP-D4_atoms_Å": "V 0.000 0.000 0.000; O 0.340 1.861 -0.810; O 0.517 0.324 1.483; O -1.292 -0.309 -1.820; O -1.009 -1.709 0.540; O 1.212 -0.709 -0.773; O -1.943 1.036 0.491; H -0.387 2.491 -0.658; H 0.527 1.877 -1.764; H -1.948 0.362 -2.071; H -0.775 -0.483 -2.623; H -1.603 -2.053 -0.150; H -1.537 -1.646 1.356; H -2.781 0.693 0.142; H -2.078 1.134 1.447", "its_clusters_with_outer_waters": [{"hydrogen_bonds_given_to_the_outer_waters": 8, "hydrogen_bonds_taken_from_them": 4, "ωB97M-V_charge_on_them_e": 0.47, "B3LYP-D4_bonds_to_the_centre_Å": {"O": [1.614, 1.616], "H₂O": [2.021, 2.034, 2.223, 2.29]}, "ωB97M-V_chemical_potential_less_that_with_no_outer_waters_kJ_per_mol": -29.9}, {"hydrogen_bonds_given_to_the_outer_waters": 8, "hydrogen_bonds_taken_from_them": 4, "ωB97M-V_charge_on_them_e": 0.47, "B3LYP-D4_bonds_to_the_centre_Å": {"O": [1.613, 1.618], "H₂O": [2.015, 2.041, 2.238, 2.266]}, "ωB97M-V_chemical_potential_less_that_with_no_outer_waters_kJ_per_mol": -30.5}, {"hydrogen_bonds_given_to_the_outer_waters": 8, "hydrogen_bonds_taken_from_them": 3, "ωB97M-V_charge_on_them_e": 0.52, "B3LYP-D4_bonds_to_the_centre_Å": {"O": [1.615, 1.62], "H₂O": [2.019, 2.035, 2.179, 2.3]}, "ωB97M-V_chemical_potential_less_that_with_no_outer_waters_kJ_per_mol": -39.1}], "the_first_cluster's_B3LYP-D4_atoms_Å": "V 0.000 0.000 0.000; O 0.617 1.811 -0.651; O 0.481 0.217 1.527; O -1.173 0.043 -1.888; O -1.161 -1.617 0.418; O 1.182 -0.818 -0.735; O -1.910 1.122 0.583; H 0.114 2.604 -0.328; H 0.799 1.930 -1.636; H -1.640 0.902 -2.073; H -0.613 -0.135 -2.693; H -1.951 -1.772 -0.158; H -1.458 -1.692 1.381; H -2.757 0.969 0.101; H -2.133 0.998 1.541; O 2.220 -2.038 -2.993; H 1.909 -1.703 -2.122; H 1.993 -2.980 -2.997; O -1.063 2.398 4.733; H -0.406 2.634 4.028; H -1.478 3.238 4.986; O 1.189 2.112 -3.190; H 0.662 2.811 -3.608; H 0.898 1.270 -3.623; O -3.180 -1.687 -1.393; H -2.501 -1.144 -1.861; H -3.383 -2.439 -1.970; O -1.838 -1.769 2.934; H -2.585 -2.363 3.105; H -2.170 -0.858 3.135; O -2.596 2.296 -2.363; H -2.233 3.006 -1.811; H -3.356 1.945 -1.852; O -4.284 0.755 -0.768; H -5.109 0.822 -0.263; H -4.175 -0.194 -1.003; O 0.363 -0.324 -4.051; H 1.035 -1.016 -3.844; H -0.041 -0.547 -4.923; O -0.951 3.657 0.490; H -1.569 2.890 0.537; H -1.416 4.371 0.029; O -2.610 0.816 3.197; H -2.101 1.413 3.811; H -3.548 0.996 3.362; O -0.796 -0.940 -6.471; H -1.741 -0.719 -6.497; H -0.411 -0.442 -7.210; O 0.670 2.809 2.672; H 0.165 3.303 1.995; H 0.677 1.893 2.323"}, {"species": "[VO(OH)₂(H₂O)₂]", "spin": "doublet", "spins_tried": ["doublet"], "ωB97M-V_⟨S²⟩": 0.762, "coordination_number": 5, "shape": "trigonal bipyramidal", "opposite_each_other": ["H₂O and H₂O"], "bonds_to_the_centre": [{"donor": "O", "B3LYP-D4_lengths_Å": [1.614], "ωB97M-V_bond_orders": [1.87]}, {"donor": "OH", "B3LYP-D4_lengths_Å": [1.878, 1.878], "ωB97M-V_bond_orders": [0.66, 0.66]}, {"donor": "H₂O", "B3LYP-D4_lengths_Å": [2.104, 2.105], "ωB97M-V_bond_orders": [0.3, 0.3]}], "ωB97M-V_charges_e": {"V": 1.44, "OH, on average": -0.56, "H₂O, on average": 0.18, "O": -0.68}, "ωB97M-V_spin_on_the_centre": 1.1, "most_positive_proton": {"on": "O", "ωB97M-V_charge_e": 0.44, "B3LYP-D4_bond_length_Å": 0.972}, "ωB97M-V_levels_eV": {"highest filled": -9.531, "lowest empty": 0.626}, "ωB97M-V_dipole_D": 6.3, "ωB97M-V_SMD_solvation_energy_kJ_per_mol": -160.7, "B3LYP-D4_zero_point_energy_kJ_per_mol": 208.7, "symmetry_number": 2, "searched": {"relaxations by the learned potential": 396, "constitutions ranked by DFT": 20, "forms that DFT began to relax": 13}, "other_forms": [{"form": "[V(OH)₄]", "spin": "doublet", "shape": "tetrahedral", "donors": {"OH": 4}, "free_energy_above_it_with_no_outer_waters_kJ_per_mol": {"ωB97M-V": 20.9, "PBE0-D3(BJ)": 8.8, "r²SCAN-D4": 12.7, "LC-ωPBE-D3(BJ)": 18.0}}], "B3LYP-D4_harmonic_wavenumbers_cm⁻¹": "14 80 130 167 203 229 258 262 285 289 301 333 373 463 479 578 597 637 656 850 880 978 1581 1583 3736 3738 3796 3797 3810 3812", "B3LYP-D4_atoms_Å": "V 0.000 0.000 0.000; O -1.778 0.587 -0.145; O 0.680 -0.969 1.458; O -0.559 -1.909 -0.687; O 1.011 0.354 -1.207; O 0.238 1.799 1.066; H -2.414 -0.027 -0.543; H 1.037 -0.454 2.197; H -0.749 -2.558 0.011; H -1.297 -1.964 -1.317; H -0.561 2.102 1.530; H 0.962 1.849 1.712", "its_clusters_with_outer_waters": [{"hydrogen_bonds_given_to_the_outer_waters": 6, "hydrogen_bonds_taken_from_them": 4, "ωB97M-V_charge_on_them_e": 0.08, "B3LYP-D4_bonds_to_the_centre_Å": {"O": [1.607], "OH": [1.913, 1.917], "H₂O": [2.044, 2.062]}, "ωB97M-V_chemical_potential_less_that_with_no_outer_waters_kJ_per_mol": -19.5}, {"hydrogen_bonds_given_to_the_outer_waters": 6, "hydrogen_bonds_taken_from_them": 5, "ωB97M-V_charge_on_them_e": 0.04, "B3LYP-D4_bonds_to_the_centre_Å": {"O": [1.616], "OH": [1.903, 1.907], "H₂O": [2.059, 2.065]}, "ωB97M-V_chemical_potential_less_that_with_no_outer_waters_kJ_per_mol": -17.7}, {"hydrogen_bonds_given_to_the_outer_waters": 5, "hydrogen_bonds_taken_from_them": 4, "ωB97M-V_charge_on_them_e": 0.06, "B3LYP-D4_bonds_to_the_centre_Å": {"O": [1.603], "OH": [1.927, 1.927], "H₂O": [2.027, 2.056]}, "ωB97M-V_chemical_potential_less_that_with_no_outer_waters_kJ_per_mol": -23.2}], "the_first_cluster's_B3LYP-D4_atoms_Å": "V 0.000 0.000 0.000; O -1.827 0.430 -0.391; O 0.664 -1.183 1.349; O -0.296 -1.730 -1.084; O 1.110 0.697 -0.929; O -0.173 1.486 1.393; H -2.234 -0.109 -1.097; H 1.139 -0.834 2.131; H 0.033 -2.576 -0.692; H -1.188 -1.867 -1.505; H -1.043 1.657 1.834; H 0.528 1.659 2.089; O 1.469 2.053 3.381; H 0.715 2.318 3.959; H 1.712 1.142 3.671; O -3.056 2.792 -0.021; H -2.572 1.945 -0.234; H -2.488 3.499 -0.360; O -5.606 -1.564 0.885; H -6.029 -2.009 1.634; H -4.775 -1.162 1.254; O -2.575 2.062 2.600; H -2.932 1.148 2.497; H -2.845 2.515 1.766; O 0.975 -3.633 0.372; H 0.426 -4.249 0.881; H 0.981 -2.789 0.902; O 1.906 -0.594 3.856; H 1.194 -0.993 4.419; H 2.732 -1.029 4.114; O -0.263 -1.587 5.169; H -0.115 -2.381 5.704; H -0.739 -1.902 4.361; O -0.879 2.683 4.714; H -1.008 3.606 4.978; H -1.522 2.532 3.983; O -1.407 -2.214 2.749; H -1.512 -3.151 2.525; H -0.651 -1.887 2.184; O -3.289 -0.459 1.756; H -2.696 -1.138 2.157; H -2.795 -0.166 0.946; O -4.688 -3.170 -1.104; H -4.333 -3.978 -0.703; H -5.050 -2.641 -0.346; O -2.714 -1.663 -2.157; H -2.782 -1.712 -3.122; H -3.440 -2.240 -1.796"}], "run_times": ["a search by a learned potential (OrbMol-v2, with a cheap continuum), with single points by B3LYP-D4 in C-PCM water in PySCF, 4 runs (3 to 15 atoms): 18 to 170 s each on 8 vCPUs (AMD EPYC, Intel Xeon).", "relaxation of the likeliest forms by B3LYP-D4 in C-PCM water, in PySCF, 8 runs (15 atoms): 140 to 748 s each on 8 vCPUs (AMD EPYC, Intel Xeon).", "a search by a learned potential (OrbMol-v2, with a cheap continuum), with single points and forces by B3LYP-D4 in C-PCM water in PySCF, 2 runs (15 to 18 atoms): 190 to 229 s each on 8 vCPUs (AMD EPYC).", "relaxation of the likeliest forms by B3LYP-D4 in C-PCM water, in PySCF (3 atoms): 17 s on 4 vCPUs (AMD EPYC).", "vibrations by B3LYP-D4 in C-PCM water, in PySCF, 7 runs (2 to 12 atoms): 5 to 285 s each on 4 vCPUs (AMD EPYC, Intel Xeon).", "def2-TZVPD single points in PySCF, in four functionals in SMD water, and in ωB97M-V also in C-PCM and a vacuum, 18 runs (2 to 15 atoms): 5 to 448 s each on 4 vCPUs (AMD EPYC, Intel Xeon).", "vibrations by B3LYP-D4 in C-PCM water, in PySCF, 4 runs (12 to 15 atoms): 144 to 192 s each on 16 vCPUs (AMD EPYC, Intel Xeon).", "a search for forms with more bound waters by a learned potential (OrbMol-v2, with a cheap continuum), with single points by B3LYP-D4 in C-PCM water in PySCF, 4 runs (15 to 18 atoms): 39 to 81 s each on 8 vCPUs (AMD EPYC, Intel Xeon).", "a search of outer waters by a learned potential (OrbMol-v2, with a cheap continuum), 9 runs (48 to 51 atoms): 500 to 1,172 s each on 32 vCPUs (AMD EPYC, Intel Xeon).", "relaxation with outer waters by B3LYP-D4 in C-PCM water, in PySCF, 14 runs (48 to 51 atoms): 495 to 1,199 s each on 16 vCPUs (AMD EPYC, Intel Xeon).", "a search of outer waters by a learned potential (OrbMol-v2, with a cheap continuum), with a closed-shell stand-in for the centre, 5 runs (48 to 51 atoms): 769 to 1,366 s each on 32 vCPUs (AMD EPYC, Intel Xeon).", "vibrations with outer waters by B3LYP-D4 in C-PCM water, in PySCF, 16 runs (48 to 51 atoms): 1,385 to 2,105 s each on 32 vCPUs (AMD EPYC, Intel Xeon).", "def2-TZVPD single points in PySCF, in three functionals in SMD water, 9 runs (48 to 51 atoms): 887 to 1,665 s each on 16 vCPUs (AMD EPYC, Intel Xeon).", "a search by a learned potential (OrbMol-v2, with a cheap continuum), with single points by B3LYP-D4 in C-PCM water in PySCF, 3 runs (15 atoms): 117 to 154 s each on 16 vCPUs (AMD EPYC).", "a search by a learned potential (OrbMol-v2, with a cheap continuum), with single points and forces by B3LYP-D4 in C-PCM water in PySCF, 2 runs (15 to 18 atoms): 128 to 208 s each on 16 vCPUs (AMD EPYC, Intel Xeon).", "relaxation by B3LYP-D4 in C-PCM water, in PySCF (2 atoms): 17 s on 4 vCPUs (AMD EPYC)."]}